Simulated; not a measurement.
{"material": "amorphous SiO₂/largely crystalline HfO₂ with an oxide layer of 50% Rb and 50% Sr, at 10.9×10¹⁴ cations/cm²", "family": "thinner and thicker dipole layers between amorphous silica and largely crystalline hafnia", "design": {"dopant": "Rb", "codopant": "Sr", "share": 50, "cations": 12}, "added_cations_1e14_per_cm2": {"Rb": 5.44, "Sr": 5.44}, "method": "Learned potentials made this structure. NEP89 quenched the two films, and PET-MAD relaxed them, and then, with every mass set to 25 u, melted the middle of the stack at 5000 K, held it at 3200 K for 4.5 ps, cooled it to 1400 K in 9 ps and then to 100 K, and relaxed it. r²SCAN at 500 eV (PAW, Γ point, dipole correction) then relaxed it for up to 12 steps, towards 0.12 eV/Å. Atoms tagged 0 stayed where the potentials put them, and those tagged 2 moved as one body. The undoped stacks' and crystalline oxides' values were calculated beforehand in the DFT code, with the same PAW files. A threshold shift is the vacuum step of a blank, which is the same stack with a layer of HfO₂, less this stack's. The blank's layer has as many cations as this one. What HSE06 adds to the blank is taken from a blank with eight. No cell was tested for whether bonds still join the silica to the hafnia.", "check_against_measurements": "At this dose the method failed its check. With La, Al and Y, mean shifts from the blank were 0.37 V off, where predicting no shift gives 0.29, though the three came out in the measured order. From the stack with no layer, which wasn't the check's zero, they were 0.20 V off. The measured values were interpolated or scaled from other doses, and the other elements and quantities are unchecked at this one. No measured shift was compared for Rb. Measured with Sr alone, in other stacks: the most negative of five caps of unknown dose (Kirsch et al., Applied Physics Letters, 2008), whose shifts were 0.25 to 0.6 V in size (Sivasubramani et al., VLSI Symposium 2007).", "limits": "There is no silicon channel, gate metal or fixed charge, and the layer was put at the interface by hand. The potentials have no explicit long-range electrostatics. PET-MAD's energies favour large dipoles more than r²SCAN's do, so it probably exaggerates differences between layers. The slab's free faces can set its gap. The melt's height is fixed by an assumed volume for each oxide, which the added thickness mostly repeats.", "note": "This is one small glass. Its step scatters from glass to glass by 0.6 to 1.2 V, depending on the layer, so only the mean of many is a prediction. A state's shares are as the DFT code divides it among the atoms, and another division would give other shares.", "zero_of_the_shifts": "The blank only adds HfO₂ to HfO₂, which should shift nothing, yet its vacuum step lies 0.41 ± 0.05 V from that of the stack with no layer, for an unknown cause. So the zero of these shifts is unsure by about that much, and those from the blank were mostly more negative than the measured ones.", "threshold_shift_of_all_cells_V": {"mean": -2.36, "standard_error": 0.113, "cells": 120, "mean_from_the_stack_with_no_layer": -1.944}, "r2SCAN": {"vacuum_step_hafnia_less_silica_eV": -0.547, "slab_gap_eV": 3.938, "highest_filled_state_shares": {"O": 0.94, "Si": 0.02, "Hf": 0.01, "Sr": 0.0, "Rb": 0.02}, "lowest_empty_state_shares": {"O": 0.4, "Si": 0.03, "Hf": 0.02, "Sr": 0.29, "Rb": 0.26}, "threshold_shift_V": -1.331, "largest_force_left_eV_per_angstrom": 0.099, "dopants": {"Rb": {"effective_coordination_number": 5.06, "oxygen_bond_angstrom": 2.871, "share_of_its_oxygens_on_Si": 0.65, "share_of_its_oxygens_on_Hf": 0.43}, "Sr": {"effective_coordination_number": 4.8, "oxygen_bond_angstrom": 2.52, "share_of_its_oxygens_on_Si": 0.74, "share_of_its_oxygens_on_Hf": 0.35}}, "Si_O_Si_bridges": 39, "oxygens_on_one_Si": 18, "O_O_bonds": 0}, "structure_from_the_learned_potentials": {"cell_angstrom": [10.5, 10.5, 31.0], "elements": "O O O O O O Si O O O O Si O Si O O O O O O Si Si O O O Si O O Si Si O O Si O O O Si Si O O O Si O Si O Si O O O O O Si Si Si O O Si Si O Si O Si O Si O O O Si O O O Si O O O Hf O O O Hf Hf Hf O O O Hf Hf O O O O O O O O O O O Hf O O Hf O Hf O Hf O O Hf Hf O O Hf O O Hf Hf Hf O O O O O Hf Hf Hf O O O O O O Hf O O O Hf Hf O O Hf Hf O O O O Sr Rb O O O O Rb Sr Rb O Sr Sr O Rb Rb O Sr Rb Sr", "tags": "100011010110110101000100011010111101001101001011100110001101101100100010121122221211212212122221111112212112212121122112222121111212211211122212111111111111111111111", "positions_angstrom": [[5.222, 7.498, 17.052], [0.661, 9.747, 8.343], [6.392, 0.08, 6.078], [7.056, 6.276, 7.968], [8.166, 10.33, 10.511], [6.781, 4.627, 10.214], [3.548, 4.322, 8.59], [3.035, 3.013, 15.695], [1.014, 5.761, 5.72], [5.704, 8.667, 13.104], [8.586, 5.483, 12.292], [2.032, 4.522, 6.019], [4.512, 7.809, 10.851], [7.671, 9.022, 9.739], [0.21, 8.219, 6.225], [8.777, 2.151, 9.645], [8.786, 9.761, 7.068], [3.665, 5.563, 9.625], [6.623, 9.384, 8.492], [3.448, 2.837, 9.237], [7.683, 5.137, 8.899], [5.802, 7.705, 11.872], [4.848, 4.446, 7.62], [6.923, 8.059, 6.142], [3.56, 4.6, 5.367], [9.845, 6.924, 9.505], [6.688, 3.79, 12.81], [0.083, 6.417, 8.131], [1.814, 9.617, 9.52], [8.781, 2.547, 8.092], [8.996, 8.259, 9.175], [2.963, 4.462, 13.54], [5.527, 6.264, 18.0], [5.97, 6.121, 12.228], [0.452, 0.403, 5.964], [2.037, 3.847, 11.172], [10.4, 6.648, 6.521], [6.131, 1.59, 6.645], [2.551, 6.427, 11.789], [9.825, 7.534, 13.512], [1.228, 3.154, 5.57], [1.998, 4.949, 12.304], [7.602, 1.926, 7.204], [0.953, 1.858, 6.531], [1.351, 10.123, 10.945], [5.069, 4.354, 6.014], [8.837, 5.744, 9.803], [7.038, 8.037, 10.842], [8.808, 1.751, 12.147], [2.431, 1.623, 7.14], [10.278, 2.245, 7.585], [2.674, 2.833, 14.141], [7.876, 1.424, 10.868], [3.51, 1.493, 8.333], [5.62, 2.829, 5.693], [5.017, 1.381, 7.799], [9.94, 6.418, 12.425], [7.106, 4.999, 11.863], [8.871, 6.285, 6.035], [3.226, 6.954, 10.405], [3.912, 2.072, 13.408], [7.275, 6.494, 6.376], [2.356, 8.039, 9.534], [9.195, 0.355, 17.217], [2.263, 4.556, 7.631], [8.531, 4.134, 7.96], [6.322, 1.677, 10.825], [10.399, 9.663, 6.897], [6.222, 5.468, 5.621], [3.064, 0.186, 9.142], [9.057, 9.911, 15.952], [7.186, 9.444, 6.957], [3.694, 8.818, 20.865], [4.014, 10.194, 25.621], [7.434, 6.883, 21.801], [2.188, 7.524, 21.46], [9.25, 2.547, 23.619], [7.51, 7.754, 25.575], [7.516, 10.196, 25.623], [5.761, 3.795, 25.203], [5.796, 2.867, 21.55], [7.513, 1.136, 24.098], [9.292, 1.544, 20.032], [7.471, 1.467, 21.963], [4.011, 2.501, 25.57], [0.307, 0.159, 20.166], [4.016, 6.381, 24.097], [9.263, 0.017, 23.809], [8.589, 3.893, 19.164], [4.01, 4.944, 25.629], [6.963, 5.513, 17.92], [2.256, 2.541, 23.618], [0.516, 4.941, 25.633], [9.258, 7.795, 23.618], [5.765, 0.018, 23.806], [3.927, 3.838, 21.813], [0.475, 6.58, 22.034], [8.939, 9.58, 20.802], [2.236, 2.615, 21.426], [5.746, 4.266, 20.075], [0.46, 1.29, 21.998], [5.766, 9.046, 25.195], [5.759, 2.544, 23.615], [5.603, 7.807, 21.44], [7.511, 4.946, 25.633], [9.339, 2.869, 21.522], [0.563, 3.766, 21.28], [0.506, 2.499, 25.574], [9.26, 3.796, 25.208], [7.541, 0.41, 20.125], [5.765, 5.265, 23.813], [4.094, 1.337, 21.975], [7.513, 6.384, 24.103], [4.271, 5.232, 18.035], [0.813, 8.773, 20.714], [2.267, 9.043, 25.196], [0.517, 6.378, 24.101], [7.82, 3.408, 17.257], [5.577, 6.813, 19.644], [2.272, 7.79, 23.611], [7.506, 2.502, 25.576], [4.02, 7.752, 25.569], [9.264, 5.269, 23.821], [4.23, 0.163, 20.252], [4.013, 1.132, 24.096], [3.875, 5.056, 20.138], [4.046, 6.507, 21.942], [6.089, 9.578, 20.724], [2.749, 3.514, 19.617], [0.521, 7.749, 25.568], [0.027, 7.023, 10.974], [2.264, 5.263, 23.811], [9.264, 9.047, 25.201], [9.165, 1.963, 16.796], [2.44, 6.505, 19.786], [0.514, 10.19, 25.626], [9.415, 7.724, 21.352], [7.556, 5.326, 20.0], [5.762, 1.582, 19.928], [2.261, 0.015, 23.807], [0.512, 1.131, 24.1], [2.262, 3.794, 25.203], [4.065, 10.408, 18.322], [5.766, 7.793, 23.611], [1.197, 2.362, 13.676], [8.203, 4.428, 15.688], [9.352, 3.239, 14.02], [4.361, 0.01, 11.714], [0.495, 5.228, 12.893], [7.674, 4.058, 21.668], [6.09, 2.715, 16.734], [0.012, 10.49, 18.187], [6.001, 10.052, 16.108], [3.195, 8.241, 18.147], [8.707, 7.189, 16.209], [7.841, 0.159, 18.187], [3.952, 2.422, 17.761], [5.384, 4.058, 14.884], [2.23, 0.915, 20.152], [1.587, 8.976, 13.482], [8.304, 9.717, 13.371], [9.088, 6.653, 19.77], [0.605, 1.91, 11.262], [0.583, 4.717, 18.515], [4.672, 3.265, 11.486]]}, "structure_after_r2SCAN": {"cell_angstrom": [10.5, 10.5, 31.0], "elements": "O O O O O O Si O O O O Si O Si O O O O O O Si Si O O O Si O O Si Si O O Si O O O Si Si O O O Si O Si O Si O O O O O Si Si Si O O Si Si O Si O Si O Si O O O Si O O O Si O O O Hf O O O Hf Hf Hf O O O Hf Hf O O O O O O O O O O O Hf O O Hf O Hf O Hf O O Hf Hf O O Hf O O Hf Hf Hf O O O O O Hf Hf Hf O O O O O O Hf O O O Hf Hf O O Hf Hf O O O O Sr Rb O O O O Rb Sr Rb O Sr Sr O Rb Rb O Sr Rb Sr", "tags": "100011010110110101000100011010111101001101001011100110001101101100100010121122221211212212122221111112212112212121122112222121111212211211122212111111111111111111111", "positions_angstrom": [[5.096, 7.662, 16.851], [0.661, 9.747, 8.343], [6.392, 0.08, 6.078], [7.056, 6.276, 7.968], [8.206, 10.326, 10.454], [6.779, 4.61, 10.199], [3.548, 4.322, 8.59], [2.878, 3.132, 15.58], [1.014, 5.761, 5.72], [5.588, 8.567, 13.109], [8.538, 5.563, 12.298], [2.032, 4.522, 6.019], [4.513, 7.812, 10.756], [7.66, 9.008, 9.732], [0.21, 8.219, 6.225], [8.731, 2.169, 9.647], [8.786, 9.761, 7.068], [3.659, 5.586, 9.589], [6.623, 9.384, 8.492], [3.448, 2.837, 9.237], [7.683, 5.137, 8.899], [5.741, 7.675, 11.831], [4.848, 4.446, 7.62], [6.923, 8.059, 6.142], [3.56, 4.6, 5.367], [9.831, 6.917, 9.503], [6.682, 3.793, 12.792], [0.083, 6.417, 8.131], [1.79, 9.642, 9.532], [8.781, 2.547, 8.092], [8.946, 8.216, 9.136], [2.927, 4.451, 13.373], [5.286, 6.421, 17.821], [5.9, 6.086, 12.164], [0.452, 0.403, 5.964], [1.87, 3.944, 11.04], [10.4, 6.648, 6.521], [6.131, 1.59, 6.645], [2.523, 6.466, 11.732], [9.741, 7.64, 13.516], [1.228, 3.154, 5.57], [1.917, 5.013, 12.207], [7.602, 1.926, 7.204], [0.953, 1.858, 6.531], [1.311, 10.189, 10.936], [5.069, 4.354, 6.014], [8.852, 5.711, 9.805], [7.024, 8.063, 10.872], [8.777, 1.727, 12.142], [2.431, 1.623, 7.14], [10.278, 2.245, 7.585], [2.575, 2.873, 14.034], [7.854, 1.395, 10.858], [3.51, 1.493, 8.333], [5.62, 2.829, 5.693], [5.017, 1.381, 7.799], [9.902, 6.513, 12.445], [7.09, 5.007, 11.845], [8.871, 6.285, 6.035], [3.2, 6.978, 10.361], [3.784, 2.031, 13.352], [7.275, 6.494, 6.376], [2.321, 8.069, 9.514], [8.959, 0.547, 16.986], [2.263, 4.556, 7.631], [8.531, 4.134, 7.96], [6.287, 1.58, 10.86], [10.399, 9.663, 6.897], [6.222, 5.468, 5.621], [3.064, 0.186, 9.142], [8.927, 10.204, 15.637], [7.186, 9.444, 6.957], [3.348, 8.945, 20.695], [3.63, 10.301, 25.367], [7.065, 6.989, 21.593], [1.81, 7.653, 21.213], [8.867, 2.655, 23.366], [7.126, 7.861, 25.322], [7.132, 10.304, 25.37], [5.378, 3.902, 24.95], [5.412, 2.957, 21.307], [7.129, 1.244, 23.845], [8.923, 1.641, 19.758], [7.096, 1.568, 21.676], [3.628, 2.608, 25.317], [-0.048, 0.284, 19.932], [3.633, 6.488, 23.844], [8.88, 0.124, 23.556], [8.274, 4.008, 19.147], [3.627, 5.052, 25.375], [6.679, 5.596, 17.778], [1.873, 2.648, 23.364], [0.133, 5.048, 25.38], [8.874, 7.902, 23.364], [5.382, 0.125, 23.552], [3.547, 3.955, 21.58], [0.11, 6.702, 21.78], [8.567, 9.703, 20.528], [1.85, 2.746, 21.178], [5.373, 4.365, 19.831], [0.077, 1.408, 21.736], [5.382, 9.154, 24.942], [5.375, 2.652, 23.362], [5.229, 7.961, 21.234], [7.128, 5.053, 25.379], [8.933, 2.996, 21.232], [0.18, 3.882, 21.062], [0.123, 2.606, 25.32], [8.876, 3.903, 24.954], [7.179, 0.513, 19.834], [5.381, 5.373, 23.56], [3.731, 1.445, 21.721], [7.129, 6.492, 23.85], [3.96, 5.484, 17.81], [0.437, 8.901, 20.494], [1.883, 9.15, 24.942], [0.133, 6.486, 23.847], [7.577, 3.587, 17.165], [5.311, 6.938, 19.456], [1.889, 7.897, 23.358], [7.122, 2.61, 25.322], [3.636, 7.859, 25.315], [8.881, 5.376, 23.567], [3.854, 0.263, 20.004], [3.629, 1.239, 23.842], [3.519, 5.196, 19.929], [3.676, 6.615, 21.683], [5.731, 9.689, 20.449], [2.374, 3.686, 19.379], [0.138, 7.856, 25.314], [-0.022, 7.078, 10.977], [1.881, 5.37, 23.557], [8.88, 9.155, 24.947], [8.959, 2.178, 16.649], [2.102, 6.666, 19.525], [0.131, 10.297, 25.373], [9.053, 7.866, 21.126], [7.173, 5.473, 19.908], [5.383, 1.685, 19.652], [1.878, 0.122, 23.554], [0.128, 1.238, 23.847], [1.879, 3.902, 24.95], [3.695, 10.467, 18.078], [5.382, 7.901, 23.358], [1.088, 2.402, 13.583], [7.953, 4.597, 15.586], [9.207, 3.262, 14.033], [4.151, -0.088, 11.809], [0.461, 5.323, 12.896], [7.245, 4.18, 21.529], [5.883, 2.872, 16.606], [-0.258, 10.622, 17.946], [5.655, 10.342, 15.879], [2.936, 8.265, 17.839], [8.21, 7.433, 16.017], [7.566, 0.284, 17.879], [3.724, 2.565, 17.639], [5.273, 4.31, 14.807], [1.878, 1.054, 19.907], [0.772, 9.929, 13.945], [8.005, 9.697, 13.215], [8.703, 6.785, 19.565], [0.523, 1.984, 11.15], [0.209, 4.965, 18.36], [4.674, 3.209, 11.486]]}, "run_times": ["melt and quench of 2 cells with the learned potential PET-MAD, 64 runs (165 atoms): 2,137 to 5,387 s each on 4 vCPUs (AMD EPYC, Intel Xeon).", "r²SCAN relaxation, 121 runs (165 atoms): 129 to 1,321 s each on 16 vCPUs (AMD EPYC, Intel Xeon).", "HSE06 single point, 4 runs (165 atoms): 450 to 978 s each on 16 vCPUs (AMD EPYC, Intel Xeon)."]}